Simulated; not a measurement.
{"formula": "Au3Sb", "space_group": "Cmcm", "property": "electric field gradients and quadrupole couplings", "method": {"name": "r²SCAN", "program": "dft", "known_error": "These runs use's own PAW data, which differ from the ground state's."}, "notes": ["The gradients are for atoms at rest. Vzz is the tensor's principal value of largest size. A coupling is the size of eQVzz/h, for the isotope's tabulated quadrupole moment Q (Stone, IAEA, INDC(NDS)-0833, 2021). A site's number counts its element's sites in the structure's order.", "Spin–orbit coupling is left out, which can move the gradients at and beside Au and Sb. In our tests it moved some heavy elements' by next to nothing, and Bi's in Bi₂Se₃ by over half."], "caution": "Some of these results are doubtful; see the notes after them.", "values": {"sites": {"Au1": {"Vzz_1e21_V_per_m2": 7.66, "asymmetry": 0.69, "Vzz_axis": "along a", "isotope": "197Au", "quadrupole_coupling_size_MHz": 101, "highest_NQR_line_MHz": 54.5}, "Au2": {"Vzz_1e21_V_per_m2": -4.56, "asymmetry": 0.23, "Vzz_axis": "along c", "isotope": "197Au", "quadrupole_coupling_size_MHz": 60.4, "highest_NQR_line_MHz": 30.5}, "Sb": {"Vzz_1e21_V_per_m2": 8.65, "asymmetry": 0.06, "isotope": "121Sb", "quadrupole_coupling_size_MHz": 114, "highest_NQR_line_MHz": 34.0}}}, "structure": {"cell": {"a": 6.927, "b": 9.891, "c": 4.629}, "sites": [["Au", "4c", 0, 0.1901, 0.25], ["Au", "8g", 0.2098, 0.9166, 0.25], ["Sb", "4c", 0, 0.6451, 0.25]], "relaxed_in": "r²SCAN", "starting_structure": "a calculated one from the Alexandria database"}, "ground_state": {"method": "r²SCAN", "program": "dft", "energy_above_hull_meV_per_atom": 116, "magnetic_order": "none"}, "notes_on_the_results": {"notes": ["By Löwdin's projections in the DFT code, Au1's d orbitals hold 9.73 electrons, and dxy + dx²−y² − (dxz + dyz)/2 − dz² is −0.05, with z along the axis of Vzz; Au2's d orbitals hold 9.74 electrons, and dxy + dx²−y² − (dxz + dyz)/2 − dz² is 0.00, with z along the axis of Vzz. These counts move charge from anions to cations, so they compare only between sites with like neighbours, and to about 0.03 electron. A positive imbalance makes Vzz more positive, but uneven p orbitals, which aren't counted, often outweigh it.", "The gradient at Au1 and Au2 is less sure than the known error says. Those of linear gold(I) were 11 to 38% too small, and those of square-planar gold(III) up to 1.9 mm/s off, most of all where the measured one is near zero.", "At Sb, a coarser mesh of k-points may change the gradient by up to a quarter, or by 0.04 × 10²¹ V/m² where it is small.", "The remaining notes are on the crystal's structure and ground state.", "Another structure of this formula, one from Alexandria in space group Pnma, lies 47 meV per atom below the crystal."]}, "run_times": {"this_property": ["r²SCAN single point with electric field gradients (8 atoms, 2,496 k-points): 93 s on 4 vCPUs (Intel Xeon).", "r²SCAN single point with electric field gradients on a coarser k-mesh as a check (8 atoms, 1,134 k-points): 88 s on 4 vCPUs (Intel Xeon).", "r²SCAN single point (8 atoms, 588 k-points): 58 s on 4 vCPUs (Intel Xeon).", "Together these used 16 vCPU-minutes."]}}